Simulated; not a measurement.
{"formula": "La2MoO6", "space_group": "C2/c", "property": "band gap under pressure", "method": {"name": "r²SCAN, from cells of slightly less and more volume with the shape and atoms relaxed, at 0 K", "program": "dft", "known_error": "In our tests of r²SCAN on nine mostly stiff crystals without moments, the gap's dE/d ln V was on average 1.0 eV from the measured one and its dE/dP 7 meV per GPa, though a soft crystal's error per GPa can be many times that."}, "notes": ["The remaining notes are on the crystal's structure and ground state.", "The gap in r²SCAN is typically 20 to 30% too narrow, by our tests."], "caution": "Some of these results are doubtful; see the notes after them.", "values": {"gap_slope_with_pressure_meV_per_GPa": null, "gap_slope_with_log_volume_eV": null, "least_direct_gap_slope_with_log_volume_eV": 1.82, "hydrostatic_bulk_modulus_GPa": 95.4}, "structure": {"cell": {"a": 17.03, "b": 11.637, "c": 5.641, "beta": 107.99}, "sites": [["La", "4e", 0, 0.1132, 0.25], ["La", "4e", 0, 0.6324, 0.25], ["La", "8f", 0.1722, 0.1166, 0.8853], ["Mo", "8f", 0.1533, 0.3561, 0.4414], ["O", "8f", 0.0753, 0.2402, 0.5894], ["O", "8f", 0.0823, 0.4619, 0.4818], ["O", "8f", 0.0932, 0.0144, 0.0785], ["O", "8f", 0.1075, 0.2784, 0.1528], ["O", "8f", 0.2262, 0.2987, 0.7243], ["O", "8f", 0.2284, 0.4432, 0.3626]], "relaxed_in": "r²SCAN", "starting_structure": "a guess, made by putting other elements into another crystal's structure, and relaxing or resizing it with learned potentials"}, "ground_state": {"method": "r²SCAN", "program": "dft", "energy_above_hull_meV_per_atom": 0, "band_gap_eV": 2.74, "magnetic_order": "none"}, "notes_on_the_results": {"notes": ["With 2% less and more volume (steps of 0.02 in ln V), and the shape and atoms relaxed, the pressure changes by +2.03 and −1.78 GPa, which is a bulk modulus of 95.4 GPa. Each 1% of volume changes a by 0.41%, b by 0.35% and c by 0.30%, and the angles too.", "The r²SCAN gap changes by −52 meV when squeezed and by +60 meV when stretched. Those make no single slope. The squeezed side alone gives a dE/d ln V of 2.61 eV and the stretched side 3.02, and neither counts as a result.", "The least direct gap changes by −34 meV when squeezed and by +39 meV when stretched, so its dE/d ln V is 1.82 eV and its dE/dP is −19.0 meV per GPa."]}, "run_times": {"this_property": ["r²SCAN relaxation in a fixed cell, 7 runs (36 atoms, 75 k-points): from 26 s (3 steps) to 66 s (7 steps) on 16 vCPUs, summing to 5.6 min.", "r²SCAN single point with band energies, 3 runs (36 atoms, 24 k-points, bands at 42 k-points): 25 to 41 s each on 16 vCPUs (AMD EPYC), summing to 94 s.", "Together these used 1.9 vCPU-hours."]}}